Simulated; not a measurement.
{"formula": "Bi4InSe7", "space_group": "P-3m1", "property": "plasma frequency and Fermi velocity", "method": {"name": "r²SCAN+rVV10", "program": "The DFT code and BoltzTraP2 26.3.1", "known_error": "In our tests on 28 metals, its plasma frequencies missed the measured ones by 13% in the median and were mostly too high, most of all in the magnets Fe and FeSn, at 1.7 and 2.6 times the measured."}, "notes": ["BoltzTraP2 interpolated the bands from 486 irreducible k-points. The sums over the Fermi surface are at 300 K, without spin–orbit coupling. The plasma frequency is Drude's, unscreened. All electrons are taken to have one mean free path λ, which isn't calculated. Correlations that make electrons heavier are left out."], "values": {"plasma_frequency_eV": 1.52, "rms_fermi_velocity_1e5_m_per_s": 1.87, "resistivity_times_mean_free_path_1e-16_ohm_m2": 43.7, "lowest_plasma_frequency_eV": 0.62, "highest_plasma_frequency_eV": 1.8, "resistivity_times_mean_free_path_along_best_axis_1e-16_ohm_m2": 31.8, "resistivity_times_mean_free_path_along_worst_axis_1e-16_ohm_m2": 175}, "structure": {"cell": {"a": 4.148, "c": 22.835}, "sites": [["Bi", "2d", "1/3", "2/3", 0.1587], ["Bi", "2d", "1/3", "2/3", 0.4155], ["In", "1a", 0, 0, 0], ["Se", "1b", 0, 0, 0.5], ["Se", "2c", 0, 0, 0.2257], ["Se", "2d", "1/3", "2/3", 0.6525], ["Se", "2d", "1/3", "2/3", 0.929]], "relaxed_in": "r²SCAN+rVV10", "starting_structure": "a calculated one from the Alexandria database"}, "ground_state": {"method": "r²SCAN+rVV10", "program": "dft", "energy_above_hull_meV_per_atom": 39, "magnetic_order": "none"}, "notes_on_the_results": {"notes": ["The plasma frequency is 1.80 eV in the ab plane and 0.62 along c, with a root mean square of 1.52.", "The resistivity times λ is 31.8 × 10⁻¹⁶ Ω m² in the ab plane and 175 along c, with a harmonic mean of 43.7."]}, "run_times": {"this_property": ["r²SCAN+rVV10 single point with band energies, 7 runs (12 atoms, 200 k-points): from 9 s (bands at 32 k-points) to 52 s (bands at 486 k-points) on 16 vCPUs (AMD EPYC), summing to 3.0 min.", "BoltzTraP2, band interpolation and Boltzmann transport, 4 runs (12 atoms, 3 bands): from 2 s (32 irreducible k-points) to 4 s (486 irreducible k-points) on 4 vCPUs (AMD EPYC), summing to 11 s.", "Together these used 49 vCPU-minutes."]}}